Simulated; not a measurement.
{"formula": "Cu2InGaSe4", "space_group": "I-4", "property": "orbital make-up of the electronic states", "method": {"name": "r²SCAN, with Löwdin's projections of the states", "program": "our DFT code", "known_error": "In our tests on 61 crystals, our DFT code and VASP agreed within 0.05 eV on a centre and 1 point on a share nine times in ten, but another choice of orbitals often changes a share by 10 to 60% of itself, and typically moves a centre by 0.1 eV, or by 0.3 for an early metal's d and 0.7 for a metal's p."}, "notes": ["Our DFT code projects the states on free atoms' orbitals, made orthogonal by Löwdin's method, and our own script averages over energy, so counts and shares are approximate.", "A shell's centre is the mean energy of the middle 80% of its filled states, over all its element's atoms, and its marks are the means around their 10% and 90% points. Its count includes its share of the bonds, so a formally empty shell has one too.", "Energies are from the valence-band top, and states are counted down to −12 eV, or −17 for In 5s, In 5p, Ga 4s, Ga 4p and Se 4p. A shell may have gaps between its marks, so its centre is a mean and needn't be a level. Weight in a distant band can pull a mark far out, and the centre too.", "The shares of the highest filled and the lowest empty state are means over any states that are degenerate with them. Those within 0.3 eV can differ, since a flatter band nearby can outweigh that state.", "These states are calculated without spin–orbit coupling, which would split In 5p and Se 4p.", "The remaining notes are on the crystal's structure and ground state.", "r²SCAN puts Cu's and Ag's filled d levels too high, so such a compound's gap is typically 0.6 to 1.1 eV too narrow, and can close."], "caution": "Some of these results are doubtful; see the notes after them.", "values": {"filled_shells": {"Cu 3d": {"electrons_per_atom": 9.8, "centre_eV": -1.8, "lower_mark_eV": -3.5, "upper_mark_eV": -0.8}, "In 5s": {"electrons_per_atom": 1.1, "centre_eV": -6.66, "lower_mark_eV": -12.5, "upper_mark_eV": -2.9}, "In 5p": {"electrons_per_atom": 1.5, "centre_eV": null, "lower_mark_eV": null, "upper_mark_eV": -1.7}, "Ga 4s": {"electrons_per_atom": 1.1, "centre_eV": -7.81, "lower_mark_eV": -14.2, "upper_mark_eV": -3.8}, "Ga 4p": {"electrons_per_atom": 1.7, "centre_eV": null, "lower_mark_eV": null, "upper_mark_eV": -2.0}, "Se 4p": {"electrons_per_atom": 4.6, "centre_eV": -3.75, "lower_mark_eV": -6.2, "upper_mark_eV": -1.0}}, "shares_within_0.3_eV_of_the_valence_band_top_percent": {"Se 4p": 48, "Cu 3d": 47, "In 5p": 1, "Ga 4p": 1, "the rest": 3}, "shares_within_0.3_eV_of_the_conduction_band_bottom_percent": {"Se 4p": 23, "In 5s": 17, "Ga 4s": 12, "Cu 3d": 4, "the rest": 43}, "shares_of_the_highest_filled_state_percent": {"Se 4p": 52, "Cu 3d": 45, "the rest": 2}, "shares_of_the_lowest_empty_state_percent": {"In 5s": 19, "Ga 4s": 14, "Se 4p": 14, "Cu 3d": 1, "the rest": 52}}, "structure": {"cell": {"a": 5.702, "c": 11.402}, "sites": [["Cu", "2a", 0, 0, 0], ["Cu", "2c", 0, 0.5, 0.25], ["In", "2b", 0, 0, 0.5], ["Ga", "2d", 0, 0.5, 0.75], ["Se", "8g", 0.2337, 0.2356, 0.1309]], "relaxed_in": "r²SCAN", "starting_structure": "a calculated one from the Materials Project"}, "ground_state": {"method": "r²SCAN", "program": "our DFT code", "energy_above_hull_meV_per_atom": 4, "magnetic_order": "none"}, "notes_on_the_results": {"notes": ["Part of In 5p lies far down, among the s bands, which pull its lower mark down to −13.9 eV, and can pull its centre too, which comes out at −5.99 eV, so neither is given as a value.", "Part of Ga 4p lies far down, among the s bands, which pull its lower mark down to −13.8 eV, and can pull its centre too, which comes out at −6.44 eV, so neither is given as a value.", "At the conduction-band bottom the band is so light that few k-points lie near it, so the shares within 0.3 eV of it may be off by 10 points.", "The rest of the states lies in shells that aren't named, such as most elements' outer s, or in no orbital, as between the atoms. At the conduction-band bottom it is so large that the named shells are a poor description. Most metals' empty p shells aren't projected on, so their neighbours' counts and shares take in part of that weight."]}, "run_times": {"this_property": ["Our DFT code, r²SCAN single point with density of states (8 atoms, 6×6×6 k-mesh, 11×11×11 k-mesh for the density of states): 24 s on 16 vCPUs (AMD EPYC)."]}}